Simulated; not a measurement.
{"material": "amorphous SiO₂/largely crystalline HfO₂ with an oxide layer of 50% Ce and 50% In", "family": "dipole layers between amorphous silica and largely crystalline hafnia", "design": {"dopant": "Ce", "codopant": "In", "share": 50}, "added_cations_1e14_per_cm2": {"Ce": 3.63, "In": 3.63}, "method": "Learned potentials made this structure. NEP89 quenched the two films, and PET-MAD relaxed them, and then, with every mass set to 25 u, melted the middle of the stack at 5000 K, held it at 3200 K for 4.5 ps, cooled it to 1400 K in 9 ps and then to 100 K, and relaxed it. r²SCAN at 500 eV (PAW, Γ point, dipole correction) then relaxed it for up to 12 steps, towards 0.12 eV/Å. Atoms tagged 0 stayed where the potentials put them, and those tagged 2 moved as one body. The undoped stacks' and crystalline oxides' values were calculated beforehand in the DFT code, with the same PAW files. A threshold shift is the vacuum step of a blank, which is the same stack with a layer of HfO₂, less this stack's.", "check_against_measurements": "This method missed its check: for six elements, differences between mean shifts were 0.32 V off, where 0.25 was allowed and predicting no change gives 0.44. That supports a large change's direction, and not its size. The other quantities are unchecked. No measured shift was compared for Ce. No measured shift was compared for In.", "limits": "There is no silicon channel, gate metal or fixed charge, and the layer was put at the interface by hand. The potentials have no explicit long-range electrostatics. PET-MAD's energies favour large dipoles more than r²SCAN's do, so it probably exaggerates differences between layers. The slab's free faces can set its gap. The melt's height is fixed by an assumed volume for each oxide, which the added thickness mostly repeats.", "note": "This is one small glass. Its step scatters from glass to glass by 0.6 to 1.2 V, depending on the layer, so only the mean of many is a prediction. A state's shares are as the DFT code divides it among the atoms, and another division would give other shares.", "zero_of_the_shifts": "The blank only adds HfO₂ to HfO₂, which should shift nothing, yet its vacuum step lies 0.26 ± 0.05 V from that of the stack with no layer, for an unknown cause. So the zero of these shifts is unsure by about that much, and those from the blank were mostly more negative than the measured ones.", "threshold_shift_of_all_cells_V": {"mean": -0.339, "standard_error": 0.061, "cells": 121, "mean_from_the_stack_with_no_layer": -0.083}, "r2SCAN": {"vacuum_step_hafnia_less_silica_eV": -0.357, "slab_gap_eV": 1.393, "highest_filled_state_shares": {"O": 0.95, "Si": 0.0, "Hf": 0.04, "In": 0.0, "Ce": 0.0}, "lowest_empty_state_shares": {"O": 0.04, "Si": 0.0, "Hf": 0.0, "In": 0.0, "Ce": 0.96}, "threshold_shift_V": -0.377, "largest_force_left_eV_per_angstrom": 1.771, "dopants": {"Ce": {"effective_coordination_number": 4.06, "oxygen_bond_angstrom": 2.173, "share_of_its_oxygens_on_Si": 0.35, "share_of_its_oxygens_on_Hf": 0.41}, "In": {"effective_coordination_number": 5.04, "oxygen_bond_angstrom": 2.152, "share_of_its_oxygens_on_Si": 0.35, "share_of_its_oxygens_on_Hf": 0.35}}, "Si_O_Si_bridges": 44, "oxygens_on_one_Si": 8, "O_O_bonds": 0}, "structure_from_the_learned_potentials": {"cell_angstrom": [10.5, 10.5, 29.0], "elements": "O O Si O O O O O O O Si O O O Si Si O O Si Si O O Si Si O O Si O Si Si O Si Si Si Si Si O Si Si O Si O Si O O O O O Si O O O O O O Si O O O O O O O Si O O Si O O O O O O Hf Hf Hf O O O Hf O O O O O Hf O O O Hf Hf Hf O O O Hf O O O O O Hf O O O O O O O Hf O O O O Hf O Hf O O Hf Hf O O O Hf O O O O O Hf O Hf Hf Hf Hf O Hf O O O Hf O Hf O O In O O O O O O O O Ce Ce In Ce O Ce O In In O O", "tags": "1010001011010010111101101000001110001111111110101111000010000010000101112211222121112211111212222121121221212212111112122111222222211112111222211111111111111111111111", "positions_angstrom": [[8.431, 8.895, 9.926], [10.096, 2.97, 6.016], [1.201, 9.618, 11.293], [10.276, 7.886, 8.139], [8.275, 9.634, 7.496], [0.673, 5.413, 7.257], [8.32, 4.708, 10.346], [6.567, 9.819, 5.351], [1.171, 6.343, 9.714], [10.39, 8.674, 11.6], [7.968, 6.648, 6.365], [5.89, 6.524, 13.179], [10.433, 0.871, 7.56], [6.603, 4.826, 8.357], [6.412, 7.382, 11.96], [10.237, 1.318, 6.006], [2.118, 0.488, 16.031], [5.346, 2.415, 14.788], [6.484, 2.389, 10.844], [2.339, 5.501, 10.448], [8.426, 7.992, 5.509], [3.098, 2.578, 11.248], [4.372, 3.733, 14.953], [3.906, 7.888, 7.915], [3.61, 6.452, 10.825], [9.047, 0.356, 5.381], [1.273, 0.52, 8.391], [5.052, 3.951, 6.535], [8.095, 9.594, 5.883], [8.754, 8.41, 8.447], [5.843, 3.896, 10.686], [3.861, 8.051, 10.818], [3.081, 2.778, 9.596], [2.573, 0.771, 5.851], [4.541, 2.48, 6.986], [5.128, 10.182, 6.016], [2.531, 8.695, 11.413], [8.906, 1.793, 12.339], [8.855, 9.16, 11.459], [7.78, 8.256, 12.322], [6.773, 5.05, 9.971], [5.176, 8.495, 11.7], [2.518, 3.491, 12.524], [2.819, 4.367, 9.399], [1.836, 4.797, 11.811], [2.347, 10.496, 7.287], [3.777, 4.002, 13.442], [4.578, 6.407, 7.766], [8.921, 3.278, 9.843], [9.724, 2.582, 11.114], [6.516, 6.535, 10.569], [7.622, 2.273, 9.656], [7.896, 7.128, 7.934], [5.435, 1.147, 6.698], [3.135, 2.264, 6.19], [9.962, 4.317, 6.978], [5.468, 1.174, 11.063], [4.354, 2.448, 8.592], [2.32, 7.533, 7.676], [6.473, 6.124, 6.008], [8.878, 5.3, 6.255], [1.109, 0.936, 5.171], [4.128, 8.583, 9.336], [0.96, 6.769, 8.151], [9.624, 3.639, 8.425], [4.681, 8.892, 6.901], [5.628, 5.337, 7.158], [1.846, 1.916, 9.014], [3.78, 10.468, 5.092], [8.795, 0.211, 11.905], [1.557, 2.777, 13.584], [1.049, 10.102, 9.72], [5.768, 5.66, 21.898], [7.023, 2.158, 23.479], [8.728, 4.015, 18.116], [5.668, 2.117, 19.816], [8.491, 5.662, 22.084], [5.769, 2.158, 21.897], [5.731, 0.409, 23.854], [3.374, 7.418, 18.482], [5.729, 7.415, 23.853], [9.528, 2.122, 18.354], [9.892, 3.897, 20.194], [9.165, 7.294, 16.465], [0.476, 3.91, 23.845], [9.607, 7.41, 22.372], [9.78, 5.711, 18.418], [9.855, 7.45, 20.25], [7.053, 3.661, 19.35], [2.914, 0.339, 17.906], [8.592, 0.265, 18.465], [7.025, 9.157, 23.479], [6.815, 0.148, 14.154], [3.243, 2.161, 22.093], [5.771, 9.155, 21.895], [9.606, 3.91, 22.371], [0.477, 0.41, 23.846], [7.072, 7.351, 20.035], [8.493, 9.159, 22.085], [4.603, 3.874, 20.234], [10.126, 9.522, 14.942], [4.355, 7.413, 22.383], [9.827, 9.144, 18.312], [8.172, 7.408, 23.902], [2.918, 3.91, 23.905], [4.621, 7.425, 20.152], [5.73, 3.912, 23.854], [5.134, 5.098, 15.357], [8.17, 3.91, 23.897], [1.768, 9.159, 23.479], [1.764, 2.251, 17.948], [0.476, 7.41, 23.846], [6.626, 7.689, 15.416], [1.911, 3.966, 19.754], [5.957, 5.576, 19.704], [1.87, 8.838, 17.886], [0.589, 2.194, 19.717], [0.519, 5.654, 21.889], [7.272, 5.833, 18.041], [1.769, 5.658, 23.478], [7.024, 5.66, 23.478], [1.838, 0.363, 19.611], [4.658, 0.394, 20.358], [4.34, 2.048, 18.236], [9.606, 0.411, 22.373], [3.241, 9.163, 22.093], [2.917, 0.411, 23.908], [3.241, 5.662, 22.092], [0.516, 2.158, 21.891], [8.172, 0.409, 23.9], [4.357, 0.411, 22.384], [9.877, 0.4, 20.233], [8.535, 7.432, 18.629], [0.755, 9.111, 19.769], [5.86, 9.21, 19.72], [4.357, 3.913, 22.382], [1.907, 7.407, 20.036], [3.26, 3.824, 18.236], [1.878, 5.973, 17.887], [0.518, 9.155, 21.891], [8.489, 2.159, 22.085], [1.77, 2.16, 23.477], [2.915, 7.41, 23.906], [0.767, 5.676, 19.77], [3.886, 9.593, 14.07], [10.343, 3.858, 16.507], [7.465, 2.08, 15.118], [3.176, 3.575, 16.086], [4.356, 9.367, 18.352], [7.688, 3.82, 16.306], [7.352, 2.382, 12.267], [4.454, 5.533, 18.35], [7.298, 9.053, 18.148], [9.255, 2.037, 13.906], [7.041, 0.596, 19.646], [0.914, 2.48, 15.657], [5.082, 0.527, 13.137], [6.996, 5.755, 15.962], [4.311, 7.313, 14.639], [1.369, 0.136, 12.516], [8.219, 9.138, 15.377], [4.051, 7.458, 16.544], [0.769, 7.317, 16.535], [1.683, 9.69, 14.366], [1.914, 7.64, 14.856], [8.114, 0.685, 16.556]]}, "structure_after_r2SCAN": {"cell_angstrom": [10.5, 10.5, 29.0], "elements": "O O Si O O O O O O O Si O O O Si Si O O Si Si O O Si Si O O Si O Si Si O Si Si Si Si Si O Si Si O Si O Si O O O O O Si O O O O O O Si O O O O O O O Si O O Si O O O O O O Hf Hf Hf O O O Hf O O O O O Hf O O O Hf Hf Hf O O O Hf O O O O O Hf O O O O O O O Hf O O O O Hf O Hf O O Hf Hf O O O Hf O O O O O Hf O Hf Hf Hf Hf O Hf O O O Hf O Hf O O In O O O O O O O O Ce Ce In Ce O Ce O In In O O", "tags": "1010001011010010111101101000001110001111111110101111000010000010000101112211222121112211111212222121121221212212111112122111222222211112111222211111111111111111111111", "positions_angstrom": [[8.421, 8.888, 9.917], [10.096, 2.97, 6.016], [1.249, 9.504, 11.182], [10.276, 7.886, 8.139], [8.275, 9.634, 7.496], [0.673, 5.413, 7.257], [8.335, 4.655, 10.346], [6.567, 9.819, 5.351], [1.109, 6.384, 9.707], [10.425, 8.597, 11.53], [7.968, 6.648, 6.365], [6.597, 6.022, 13.148], [10.433, 0.871, 7.56], [6.603, 4.826, 8.357], [6.594, 7.141, 12.021], [10.237, 1.318, 6.006], [1.85, 0.654, 15.631], [4.949, 2.61, 14.437], [6.477, 2.367, 10.846], [2.209, 5.425, 10.353], [8.426, 7.992, 5.509], [3.164, 2.657, 11.177], [4.065, 3.956, 14.701], [3.906, 7.888, 7.915], [3.525, 6.261, 10.814], [9.047, 0.356, 5.381], [1.273, 0.52, 8.391], [5.052, 3.951, 6.535], [8.095, 9.594, 5.883], [8.754, 8.41, 8.447], [5.854, 3.879, 10.688], [3.905, 7.829, 10.837], [3.068, 2.792, 9.536], [2.573, 0.771, 5.851], [4.541, 2.48, 6.986], [5.128, 10.182, 6.016], [2.596, 8.597, 11.347], [8.991, 1.748, 12.234], [8.897, 9.121, 11.43], [7.81, 8.262, 12.316], [6.795, 5.012, 9.964], [5.124, 7.998, 11.935], [2.408, 3.546, 12.368], [2.707, 4.347, 9.26], [1.552, 4.677, 11.604], [2.347, 10.496, 7.287], [3.498, 4.381, 13.218], [4.578, 6.407, 7.766], [8.915, 3.234, 9.81], [9.784, 2.505, 10.999], [6.578, 6.518, 10.512], [7.603, 2.245, 9.639], [7.896, 7.128, 7.934], [5.435, 1.147, 6.698], [3.135, 2.264, 6.19], [9.962, 4.317, 6.978], [5.436, 1.19, 11.084], [4.354, 2.448, 8.592], [2.32, 7.533, 7.676], [6.473, 6.124, 6.008], [8.878, 5.3, 6.255], [1.109, 0.936, 5.171], [4.25, 8.435, 9.394], [0.96, 6.769, 8.151], [9.624, 3.639, 8.425], [4.681, 8.892, 6.901], [5.628, 5.337, 7.158], [1.834, 1.887, 9.043], [3.78, 10.468, 5.092], [8.833, 0.163, 11.883], [1.667, 2.611, 13.382], [1.091, 9.994, 9.629], [5.331, 5.757, 21.276], [6.586, 2.255, 22.857], [8.296, 4.109, 17.501], [5.322, 2.202, 19.216], [8.055, 5.759, 21.463], [5.332, 2.255, 21.275], [5.294, 0.506, 23.232], [2.86, 7.572, 17.942], [5.292, 7.512, 23.232], [9.168, 2.193, 17.671], [9.422, 3.979, 19.564], [8.444, 7.161, 15.761], [0.039, 4.007, 23.224], [9.171, 7.507, 21.75], [9.255, 5.827, 17.841], [9.385, 7.565, 19.624], [6.626, 3.735, 18.716], [2.594, 0.436, 17.563], [8.192, 0.334, 17.871], [6.588, 9.254, 22.857], [6.307, 0.356, 13.735], [2.807, 2.258, 21.472], [5.335, 9.252, 21.274], [9.169, 4.007, 21.749], [0.04, 0.506, 23.225], [6.616, 7.451, 19.432], [8.056, 9.256, 21.464], [4.179, 3.938, 19.615], [9.86, 9.196, 14.752], [3.918, 7.51, 21.762], [9.37, 9.167, 17.626], [7.736, 7.505, 23.28], [2.481, 4.007, 23.284], [4.178, 7.545, 19.562], [5.293, 4.009, 23.232], [4.826, 5.283, 15.152], [7.734, 4.007, 23.276], [1.331, 9.256, 22.857], [1.421, 2.338, 17.506], [0.039, 7.507, 23.225], [5.998, 8.002, 14.804], [1.441, 4.143, 19.186], [5.481, 5.7, 19.059], [1.485, 9.097, 17.42], [0.147, 2.306, 19.145], [0.082, 5.751, 21.268], [6.742, 5.915, 17.403], [1.332, 5.755, 22.856], [6.588, 5.757, 22.857], [1.392, 0.491, 19.178], [4.186, 0.494, 19.698], [4.012, 2.138, 17.656], [9.17, 0.508, 21.751], [2.804, 9.26, 21.472], [2.48, 0.508, 23.287], [2.805, 5.759, 21.47], [0.079, 2.255, 21.27], [7.736, 0.506, 23.279], [3.92, 0.508, 21.763], [9.418, 0.486, 19.594], [8.019, 7.491, 18.017], [0.296, 9.216, 19.151], [5.444, 9.295, 19.115], [3.921, 4.009, 21.76], [1.445, 7.527, 19.516], [2.907, 3.876, 17.813], [1.252, 6.304, 17.277], [0.081, 9.252, 21.27], [8.052, 2.256, 21.463], [1.333, 2.256, 22.856], [2.479, 7.507, 23.285], [0.282, 5.828, 19.151], [3.561, 9.608, 13.832], [10.11, 4.125, 16.061], [7.151, 2.211, 14.559], [2.797, 3.771, 15.721], [3.998, 9.43, 17.744], [7.439, 3.935, 15.64], [7.455, 2.416, 12.208], [3.872, 5.678, 17.849], [6.86, 9.157, 17.509], [9.322, 1.976, 13.785], [6.637, 0.656, 19.052], [0.553, 2.591, 15.337], [4.388, 0.769, 13.028], [6.825, 5.943, 15.164], [3.884, 7.285, 14.229], [1.403, 0.121, 12.31], [7.669, 9.27, 14.866], [3.542, 7.58, 16.052], [0.083, 7.321, 15.8], [1.351, 9.7, 14.219], [1.566, 7.591, 14.334], [7.73, 0.749, 15.971]]}, "run_times": ["melt and quench of 2 cells with the learned potential PET-MAD, 64 runs (166 atoms): 2,064 to 6,425 s each on 4 vCPUs (AMD EPYC, Intel Xeon).", "r²SCAN relaxation, 127 runs (166 atoms): 439 to 4,465 s each on 16 vCPUs (AMD EPYC, Intel Xeon).", "HSE06 single point, 4 runs (166 atoms): 802 to 1,595 s each on 16 vCPUs (AMD EPYC, Intel Xeon).", "r²SCAN relaxation, with no result as it passed its time limit: 21,604 s on 16 vCPUs (AMD EPYC)."]}